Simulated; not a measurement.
{"formula": "BaSrSi", "space_group": "Pnma", "property": "relaxed structure and formation energy", "method": {"name": "r²SCAN", "program": "dft", "known_error": "On alloys and other crystals with few anions or none in our tests, it missed measured formation enthalpies by 0.05 eV per atom and volumes by 1.5% on average. Its competing phases and elements may have used one too. Put on one zero, their energies agreed within 0.13 meV per atom in nine of ten, but about one magnetic run in fifty ended in another state."}, "notes": ["A learned potential took the relaxation's first steps, and DFT finished it. No distortion of lower symmetry was looked for, except any that an order of spins or orbitals brings, so the crystal may be unstable against one.", "The hull is built from a list of measured and predicted phases of these elements, in the same method. Most of those were relaxed by a learned potential and then loosely by DFT, which in a few left the potential's cell as it was."], "caution": "Some of these results are doubtful; see the notes after them.", "values": {"formation_energy_eV_per_atom": -0.475, "energy_above_hull_meV_per_atom": 0, "cohesive_energy_eV_per_atom": 3.31, "band_gap_eV": 0.16, "gap_is_direct": true, "least_direct_gap_eV": 0.16, "density_g_per_cm3": 3.87, "volume_Å3_per_atom": 36.16, "magnetic_order": "none", "dimensions_of_bonding": 3, "is_polar": false, "nearest_neighbours_Å": {"Sr–Si": 3.23, "Ba–Si": 3.39}, "neighbours": {"Ba": "5 Si (1 at 3.39, 2 at 3.70 and 2 at 3.82 Å), 6 Sr at 3.82 to 4.09 Å and 2 Ba at 4.30 Å", "Sr": "4 Si (1 at 3.23, 2 at 3.24 and 1 at 3.25 Å), 6 Ba at 3.82 to 4.09 Å and 2 Sr at 3.92 Å", "Si": "4 Sr (1 at 3.23, 2 at 3.24 and 1 at 3.25 Å) and 5 Ba (1 at 3.39, 2 at 3.70 and 2 at 3.82 Å)"}, "lowest_mixture_of_other_formulas": [{"formula": "BaSr3Si2", "space_group": "Pmc2_1", "share_of_atoms": 0.667, "formation_energy_eV_per_atom": -0.465, "structure_is_from": "Alexandria"}, {"formula": "Ba2Si", "space_group": "Pnma", "share_of_atoms": 0.333, "formation_energy_eV_per_atom": -0.448, "structure_is_from": "the Materials Project"}], "energy_above_that_mixture_meV_per_atom": -16}, "structure": {"cell": {"a": 8.598, "b": 5.25, "c": 9.614}, "sites": [["Ba", "4c", 0.0259, 0.25, 0.1754], ["Sr", "4c", 0.1447, 0.25, 0.579], ["Si", "4c", 0.2671, 0.25, 0.8971]], "relaxed_in": "r²SCAN", "before_relaxation": {"source": "a calculated one from the Alexandria database", "space_group": "Pnma", "cell": {"a": 8.597, "b": 5.247, "c": 9.679}, "sites": [["Ba", "4c", 0.0268, 0.25, 0.1744], ["Sr", "4c", 0.1444, 0.25, 0.5778], ["Si", "4c", 0.2661, 0.25, 0.8954]]}}, "notes_on_the_results": {"notes": ["With a gap as narrow as this crystal's, r²SCAN can put the wrong valley lowest, as it does in Ge.", "The formation energy is relative to bcc Ba, fcc Sr (ferromagnetic in r²SCAN, unlike the real metal; the moments lower it by about 8 meV per atom) and diamond Si.", "Learned potentials relaxed some other structures of this formula and put them higher, and DFT didn't calculate them, so one may still be lower. The nearest is in space group P4/nmm, and is estimated to lie about 35 meV per atom higher.", "The relaxed crystal is itself among the listed phases, one built by analogy with a form of BaCaSi.", "No moments survive from a start with parallel spins.", "The band gap is direct, at Γ.", "In r²SCAN, a gap as narrow as this crystal's is often half the real one, or less."]}, "run_times": {"relaxation_and_ground_state": ["The learned potential PET-MAD, first guess at the structure, which DFT may not use (12 atoms): 15 s on 4 vCPUs (AMD EPYC).", "r²SCAN single point, 3 runs (12 atoms): from 8 s (45 k-points, light settings) to 19 s (24 k-points, spin-polarised) on 4 vCPUs (AMD EPYC), summing to 42 s.", "r²SCAN relaxation, 2 runs (12 atoms): 7 s (90 k-points, 2 steps) and 13 s (54 k-points, 6 steps) on 16 vCPUs (AMD EPYC).", "r²SCAN single point with band energies (12 atoms, 54 k-points, bands at 87 k-points): 13 s on 16 vCPUs (AMD EPYC).", "r²SCAN single point with band energies (12 atoms, 54 k-points, bands at 4 k-points): 11 s on 4 vCPUs (AMD EPYC).", "Together these used 13 vCPU-minutes."]}}